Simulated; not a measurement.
{"formula": "MgS", "space_group": "P6_3mc", "property": "refractive index and optical absorption", "method": {"name": "r²SCAN by independent particles, moved to HSE06's gap, without excitons, local fields, phonons or spin–orbit coupling", "program": "dft", "known_error": "In our tests on 54 crystals with direct gaps over 1.2 eV, it missed the refractive index measured below the gap by 3% on average, while Abbe numbers were about a quarter too high, and absorption near the edge was often only half the measured."}, "notes": ["The remaining notes are on the crystal's structure and ground state.", "The gap in r²SCAN is typically 20 to 30% too narrow, by our tests."], "structure": {"cell": {"a": 4.011, "c": 19.543}, "sites": [["Mg", "2a", 0, 0, 0], ["Mg", "2b", "1/3", "2/3", 0.166], ["Mg", "2b", "1/3", "2/3", 0.833], ["S", "2a", 0, 0, 0.1253], ["S", "2b", "1/3", "2/3", 0.2916], ["S", "2b", "1/3", "2/3", 0.9586]], "relaxed_in": "r²SCAN", "starting_structure": "a calculated one from the Alexandria database"}, "values": {"refractive_index_at_long_wavelengths": 1.97, "electronic_permittivity": 3.87, "refractive_index_at_589_nm": 2.02, "refractive_index_at_589_nm_by_polarisation": {"across c": 2.02, "along c": 2.03}, "birefringence_at_long_wavelengths": 0.005, "birefringence_at_589_nm": 0.006, "abbe_number": 25, "onset_of_direct_absorption_at_1_per_μm_eV": 4.56, "onset_above_band_gap_eV": 0.04, "onset_of_direct_absorption_at_10_per_μm_eV": 5.45, "direct_absorption_at_589_nm_per_μm": 0, "efficiency_of_an_ideal_solar_cell_0.5_μm_thick_by_direct_absorption_percent": 0.0}, "measured": ["Measured on MgS (rock salt, Fm-3m): electronic permittivity 5.1.", "Measured on MgS (rock-salt, Fm-3m): electronic permittivity 5.11.", "Measured on MgS (B1, Fm-3m): refractive index 2.271 (at 589 nm).", "Measured on MgS (Fm-3m): refractive index 2.268 (at 589 nm, 298 K).", "Measured on MgS (halite structure, Fm-3m): refractive index 2.27 (at 589 nm).", "Measured on MgS (Fm-3m): refractive index 2.271 (at 589 nm, 298 K)."], "ground_state": {"method": "r²SCAN", "program": "dft", "energy_above_hull_meV_per_atom": 29, "magnetic_order": "none"}, "notes_on_the_results": {"notes": ["Every transition is moved up by 0.39 eV, which makes the least direct gap 4.53 eV, as in HSE06. That is also its band gap.", "The transition across r²SCAN's least direct gap, at Γ, is allowed: its Kane energy 2|p|²/m is 3.87 eV, as a mean over polarisations (0.00 across c and 12 along c). Another strong transition lies only 0.03 eV higher, and isn't counted.", "The polarisations' onsets lie close together: their spread, from where one reaches 1 per μm to where all do, is 0.03 eV.", "Up to 12 eV, the mean ε₂, smoothed, has peaks of 9.4 at 6.9 eV and 7.7 at 8.7 eV.", "The onsets share the error of HSE06's gap. In our tests on crystals other than halides to which it gave 4 to 6 eV, HSE06 missed 14 measured band gaps by 0.4 eV on average, nearly always too narrow, and 28 edges of absorption by as much, either way.", "The remaining notes are on the crystal's structure and ground state.", "The crystal lies 29 meV per atom above another structure of this formula, a measured one (COD 9008672) in space group Fm-3m."]}, "run_times": {"this_property": ["HSE06 single point with band energies (12 atoms, 25 k-points, bands at 3 k-points): 13 s on 16 vCPUs (AMD EPYC).", "r²SCAN single point with independent-particle optics, 2 runs (12 atoms, 98 k-points): 19 s (1 k-point for the optics, 27 empty bands) and 3.8 min (52 empty bands) on 4 vCPUs (AMD EPYC).", "Together these used 20 vCPU-minutes."]}}